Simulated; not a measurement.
{"formula": "PbLa2Cl8", "space_group": "C2/m", "property": "effective masses", "method": {"name": "r²SCAN+rVV10 without spin–orbit coupling or phonons, as the bare bands' conductivity masses, averaged over each edge's carriers at 300 K", "program": "The DFT code and BoltzTraP2 26.3.1"}, "notes": ["A carrier's mass is the harmonic mean over directions.", "The distance to the next band is the least at one k-point, among the states within 0.1 eV of the edge.", "A density-of-states mass gives the effective density of states at 300 K, and can lie under the conductivity mass where a band isn't parabolic.", "Spin–orbit coupling on its heavy atoms can change the masses markedly.", "Values are capped at 50 mₑ. A heavier mass is only rough, and the interpolation's noise can make it far too light.", "Coordinates of k are in the reciprocal axes of the conventional cell.", "The remaining notes are on the crystal's structure and ground state.", "Without spin–orbit coupling, the gap in r²SCAN+rVV10 of a halide of Tl or Pb is typically about 10% too narrow.", "With spin–orbit coupling a gap in r²SCAN+rVV10 is usually too narrow, so it needn't be nearer the real one than the gap without."], "caution": "Some of these results are doubtful; see the notes after them.", "values": {"electron_mass_mₑ": 8.7, "electron_masses_by_direction_mₑ": {"at 25° from [10−1]": 5.3, "along b": 7.9, "at 24° from [101]": 31}, "electron_density_of_states_mass_mₑ": 7.6, "effective_density_of_conduction_states_at_300_K_per_cm3": 5.3e+20, "conduction_bottom_at": "Γ", "distance_to_the_next_conduction_band_eV": 0.11, "hole_mass_mₑ": 1.6, "hole_masses_by_direction_mₑ": {"along b": 0.96, "along c": 1.2, "normal to the bc plane": "over 50"}, "hole_density_of_states_mass_mₑ": 3.0, "effective_density_of_valence_states_at_300_K_per_cm3": 1.3e+20, "valence_top_at": "zone-boundary point k = (0.5, 0.5, 0)", "distance_to_the_next_valence_band_eV": 0.38}, "structure": {"cell": {"a": 18.192, "b": 4.569, "c": 7.012, "beta": 72.02}, "sites": [["Pb", "2a", 0, 0, 0], ["La", "4i", 0.3196, 0, 0.6899], ["Cl", "4i", 0.0968, 0, 0.5404], ["Cl", "4i", 0.176, 0, 0.0339], ["Cl", "4i", 0.29, 0, 0.3164], ["Cl", "4i", 0.4625, 0, 0.7892]], "relaxed_in": "r²SCAN+rVV10", "starting_structure": "a calculated one from the Alexandria database"}, "ground_state": {"method": "r²SCAN+rVV10", "program": "dft", "energy_above_hull_meV_per_atom": 39, "magnetic_order": "none"}, "notes_on_the_results": {"notes": ["Holes, whose edge lies at the zone-boundary point k = (0.5, 0.5, 0): 0.96 mₑ along b, 1.23 along c and 110 normal to the bc plane, with a harmonic mean of 1.61. Their density-of-states mass, with all bands and valleys, is 2.98 mₑ. At the edge's own wavevector, the next band lies 0.56 eV lower. Among the states within 0.1 eV of the edge, that vertical distance falls to about 0.38 eV.", "With spin–orbit coupling the conduction bottom is at the zone-boundary point k = (1, 0, 0), so the electrons' masses may differ from these.", "The remaining notes are on the crystal's structure and ground state.", "The crystal's relaxation moved far from the starting structure.", "The crystal's strongest bonds, judged by their lengths, formed layers before its relaxation, and now form a three-dimensional network."], "on_the_method": {"known_error": "We have no test on bands as narrow as its electrons', whose masses depend strongly on the functional, and whose real carriers often hop as small polarons."}}, "run_times": {"this_property": ["r²SCAN+rVV10 single point with band energies, 5 runs (11 atoms, 36 k-points): from 11 s (bands at 58 k-points) to 26 s (bands at 320 k-points) on 16 vCPUs (Intel Xeon), summing to 84 s.", "r²SCAN+rVV10 single point with band energies (11 atoms, 36 k-points, bands at 1 k-point): 9 s on 4 vCPUs (Intel Xeon).", "BoltzTraP2, band interpolation and Boltzmann transport (11 atoms, 16 bands, 517 irreducible k-points): 13 s on 4 vCPUs (AMD EPYC).", "Together these used 24 vCPU-minutes."]}}